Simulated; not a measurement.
{"formula": "NiInGa2", "space_group": "Cmcm", "property": "Bader charges", "method": {"name": "r²SCAN, with Bader's analysis of the density", "program": "our DFT code", "known_error": "In our tests on over 100 crystals, our DFT code's and VASP's mean charges of an element differed by 0.01 e in the median, and by about 0.3 e at most, in perchlorates, where our DFT code's match a calculation with all the electrons."}, "notes": ["A Bader charge is not an oxidation state: in a salt it's usually smaller, and in an alloy it also counts how the atoms share the space.", "Our own script averages the atoms' charges, and gives any maximum of the density on a bond between two like atoms of a non-metal or metalloid to those atoms.", "Electrons between the atoms, as in an electride, count as an atom's unless the density has a maximum there."], "values": {"mean_charges_e": {"Ni": -0.6, "In": 0.49, "Ga": 0.06}, "mean_basin_volumes_Å3": {"Ni": 14.3, "In": 18.6, "Ga": 16.1}}, "structure": {"cell": {"a": 3.754, "b": 9.016, "c": 7.69}, "sites": [["Ni", "4c", 0, 0.2213, 0.25], ["In", "4c", 0, 0.9384, 0.25], ["Ga", "8f", 0, 0.3518, 0.5461]], "relaxed_in": "r²SCAN", "starting_structure": "a calculated one from the Alexandria database"}, "ground_state": {"method": "r²SCAN", "program": "our DFT code", "energy_above_hull_meV_per_atom": 102, "magnetic_order": "none"}, "run_times": {"this_property": ["Our DFT code, r²SCAN single point with Bader charges (8 atoms, 800 k-points): 47 s on 4 vCPUs (AMD EPYC)."]}}